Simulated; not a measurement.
{"material": "amorphous SiO₂/largely crystalline HfO₂ with an oxide layer of 75% W and 25% Ge", "family": "dipole layers between amorphous silica and largely crystalline hafnia", "design": {"dopant": "W", "codopant": "Ge", "share": 25}, "added_cations_1e14_per_cm2": {"Ge": 1.81, "W": 5.44}, "method": "Learned potentials made this structure. NEP89 quenched the two films, and PET-MAD relaxed them, and then, with every mass set to 25 u, melted the middle of the stack at 5000 K, held it at 3200 K for 4.5 ps, cooled it to 1400 K in 9 ps and then to 100 K, and relaxed it. r²SCAN at 500 eV (PAW, Γ point, dipole correction) then relaxed it for up to 12 steps, towards 0.12 eV/Å. Atoms tagged 0 stayed where the potentials put them, and those tagged 2 moved as one body. The undoped stacks' and crystalline oxides' values were calculated beforehand in the DFT code, with the same PAW files. A threshold shift is the vacuum step of a blank, which is the same stack with a layer of HfO₂, less this stack's.", "check_against_measurements": "This method missed its check: for six elements, differences between mean shifts were 0.32 V off, where 0.25 was allowed and predicting no change gives 0.44. That supports a large change's direction, and not its size. The other quantities are unchecked. No measured shift was compared for Ge. No measured shift was compared for W.", "limits": "There is no silicon channel, gate metal or fixed charge, and the layer was put at the interface by hand. The potentials have no explicit long-range electrostatics. PET-MAD's energies favour large dipoles more than r²SCAN's do, so it probably exaggerates differences between layers. The slab's free faces can set its gap. The melt's height is fixed by an assumed volume for each oxide, which the added thickness mostly repeats.", "note": "This is one small glass. Its step scatters from glass to glass by 0.6 to 1.2 V, depending on the layer, so only the mean of many is a prediction. A state's shares are as the DFT code divides it among the atoms, and another division would give other shares.", "zero_of_the_shifts": "The blank only adds HfO₂ to HfO₂, which should shift nothing, yet its vacuum step lies 0.26 ± 0.05 V from that of the stack with no layer, for an unknown cause. So the zero of these shifts is unsure by about that much, and those from the blank were mostly more negative than the measured ones.", "threshold_shift_of_all_cells_V": {"mean": -0.291, "standard_error": 0.09, "cells": 120, "mean_from_the_stack_with_no_layer": -0.028}, "left_out_of_the_mean_because": "the gap was under 0.2 eV", "r2SCAN": {"vacuum_step_hafnia_less_silica_eV": -3.347, "slab_gap_eV": 0.068, "highest_filled_state_shares": {"Si": 0.07, "O": 0.93, "Hf": 0.0, "Ge": 0.0, "W": 0.0}, "lowest_empty_state_shares": {"Si": 0.01, "O": 0.48, "Hf": 0.02, "Ge": 0.0, "W": 0.49}, "threshold_shift_V": 1.943, "largest_force_left_eV_per_angstrom": 0.498, "dopants": {"Ge": {"effective_coordination_number": 4.76, "oxygen_bond_angstrom": 1.82, "share_of_its_oxygens_on_Si": 0.11, "share_of_its_oxygens_on_Hf": 0.33}, "W": {"effective_coordination_number": 4.43, "oxygen_bond_angstrom": 1.833, "share_of_its_oxygens_on_Si": 0.0, "share_of_its_oxygens_on_Hf": 0.56}}, "Si_O_Si_bridges": 46, "oxygens_on_one_Si": 3, "O_O_bonds": 0}, "structure_from_the_learned_potentials": {"cell_angstrom": [10.5, 10.5, 30.0], "elements": "Si O Si O O Si Si O Si O O O O Si O Si O O O O Si O Si O O Si Si Si O O O O Si O O Si O O O Si O O O Si O Si O O O O O O O Si Si O O O O O O O Si Si Si O Si O O Si O O O Hf O O O Hf Hf O Hf O O O O O O O O O O Hf O O O Hf O O O Hf O O O O O Hf O O O Hf O Hf O Hf Hf O Hf O O O O O Hf Hf O Hf Hf O O O Hf O Hf Hf O O Hf O O O Hf O Hf Hf O Ge O O W O O W O W O Ge W O W O O O O O O O O O O O O O O W", "tags": "000011000110111111111010000111101010110101001101010011001110000000001100122111212212122122211111112122112221221221221211122211112212211221222111111111111111111111111111111111", "positions_angstrom": [[4.75, 7.036, 8.491], [2.42, 5.132, 5.745], [0.911, 1.338, 6.01], [9.968, 1.146, 5.241], [8.445, 0.889, 11.85], [7.357, 5.675, 9.136], [4.015, 5.354, 6.122], [6.361, 6.863, 8.701], [9.177, 10.267, 5.674], [2.445, 8.347, 9.003], [7.049, 5.177, 14.761], [8.077, 5.046, 7.843], [2.201, 3.74, 12.189], [4.508, 0.377, 11.04], [6.546, 4.544, 9.892], [0.409, 8.629, 11.264], [2.141, 2.385, 9.914], [10.02, 7.37, 11.753], [4.664, 0.81, 9.48], [0.566, 6.343, 9.371], [2.354, 2.428, 8.332], [4.184, 5.686, 7.731], [3.137, 8.188, 10.47], [8.884, 2.545, 7.955], [4.571, 6.675, 5.334], [6.017, 2.934, 6.097], [1.333, 4.062, 6.338], [7.06, 1.337, 11.192], [2.35, 5.694, 15.156], [6.895, 10.494, 14.547], [3.875, 9.434, 11.095], [9.097, 10.41, 7.314], [0.602, 3.742, 12.441], [2.568, 8.235, 5.353], [3.568, 1.431, 11.842], [8.727, 3.839, 6.982], [0.21, 10.086, 11.918], [7.132, 1.231, 9.548], [7.56, 3.459, 5.893], [10.007, 6.141, 10.664], [10.188, 4.301, 6.345], [6.616, 2.786, 11.724], [1.618, 2.688, 5.504], [0.97, 7.788, 8.706], [0.086, 8.8, 9.663], [9.974, 0.943, 11.39], [4.386, 8.223, 7.43], [0.126, 2.229, 12.105], [6.209, 0.022, 7.349], [9.986, 0.986, 9.764], [0.701, 8.116, 7.171], [10.209, 9.089, 5.153], [3.289, 1.629, 7.433], [3.074, 2.833, 11.187], [6.171, 10.5, 5.719], [0.667, 1.459, 7.609], [8.527, 6.217, 10.084], [4.328, 3.665, 10.663], [4.226, 7.078, 10.038], [5.818, 1.536, 5.258], [7.659, 10.104, 5.143], [1.819, 3.884, 7.86], [4.148, 8.184, 5.808], [5.887, 1.155, 8.459], [1.2, 8.951, 5.867], [4.926, 4.071, 5.705], [9.696, 1.158, 8.199], [5.078, 9.391, 5.218], [10.352, 4.759, 11.424], [5.792, 4.13, 11.266], [1.77, 10.483, 5.879], [5.759, 2.565, 7.668], [4.107, 7.697, 20.988], [4.3, 2.434, 24.432], [0.3, 9.438, 22.844], [6.719, 4.229, 21.159], [3.768, 8.373, 15.381], [2.637, 7.439, 19.502], [6.966, 7.684, 23.329], [4.197, 4.128, 21.105], [4.302, 5.933, 24.431], [3.157, 0.685, 24.854], [4.099, 0.796, 20.495], [5.599, 7.683, 24.802], [3.964, 5.895, 19.302], [0.302, 5.936, 22.844], [5.55, 9.437, 22.846], [9.356, 7.613, 21.001], [0.347, 4.184, 24.799], [8.076, 2.434, 23.041], [8.078, 5.935, 23.039], [0.014, 5.909, 20.75], [6.669, 7.73, 21.195], [6.044, 7.056, 16.678], [8.873, 9.446, 19.399], [2.802, 4.214, 19.598], [10.379, 0.325, 16.55], [1.53, 0.611, 21.185], [8.406, 4.185, 24.852], [5.317, 5.937, 20.798], [5.547, 2.436, 22.845], [3.158, 7.686, 24.853], [9.458, 4.079, 20.721], [1.401, 7.78, 21.151], [0.297, 2.434, 22.841], [9.551, 2.434, 24.428], [3.155, 4.185, 24.857], [1.131, 10.175, 19.035], [5.597, 4.184, 24.801], [9.554, 9.434, 24.432], [3.625, 9.355, 19.045], [9.551, 5.934, 24.429], [0.35, 0.686, 24.801], [7.917, 4.311, 19.397], [1.715, 4.185, 23.328], [2.828, 9.436, 23.042], [8.02, 0.757, 19.537], [5.55, 5.934, 22.844], [1.436, 4.114, 21.239], [3.106, 1.195, 17.585], [9.253, 5.998, 19.026], [8.408, 0.687, 24.856], [4.302, 9.435, 24.431], [6.965, 0.685, 23.33], [0.085, 5.44, 16.614], [5.211, 9.352, 20.668], [4.776, 8.502, 17.196], [0.296, 2.99, 16.372], [2.825, 2.436, 23.043], [2.829, 5.934, 23.042], [5.385, 2.526, 20.651], [5.598, 0.686, 24.803], [1.714, 0.684, 23.327], [10.485, 9.386, 20.719], [0.758, 7.9, 15.975], [8.077, 9.435, 23.048], [1.716, 7.685, 23.328], [6.694, 5.941, 19.292], [8.408, 7.682, 24.855], [0.349, 7.686, 24.8], [6.964, 4.185, 23.328], [6.602, 0.562, 21.035], [7.904, 7.656, 19.49], [0.204, 2.4, 20.76], [8.243, 2.078, 15.604], [2.465, 7.307, 15.775], [9.5, 2.185, 18.766], [6.931, 2.512, 19.336], [3.743, 2.922, 16.819], [8.616, 7.685, 17.221], [7.662, 4.379, 17.333], [2.597, 0.626, 19.283], [2.489, 4.067, 17.535], [6.658, 0.895, 15.951], [4.857, 4.476, 16.482], [1.194, 4.349, 15.507], [10.264, 7.085, 17.306], [7.847, 0.625, 17.482], [9.567, 1.781, 16.851], [5.481, 10.263, 16.81], [1.773, 2.342, 19.42], [1.907, 7.989, 11.501], [5.28, 2.126, 15.885], [2.999, 7.378, 17.493], [2.688, 3.035, 15.374], [9.459, 0.789, 20.983], [5.959, 0.273, 11.715], [0.562, 7.903, 18.702], [4.385, 2.994, 18.801], [6.183, 8.825, 18.972], [1.461, 5.744, 19.387], [5.643, 5.201, 12.416], [0.343, 4.167, 13.986], [6.461, 5.307, 16.333]]}, "structure_after_r2SCAN": {"cell_angstrom": [10.5, 10.5, 30.0], "elements": "Si O Si O O Si Si O Si O O O O Si O Si O O O O Si O Si O O Si Si Si O O O O Si O O Si O O O Si O O O Si O Si O O O O O O O Si Si O O O O O O O Si Si Si O Si O O Si O O O Hf O O O Hf Hf O Hf O O O O O O O O O O Hf O O O Hf O O O Hf O O O O O Hf O O O Hf O Hf O Hf Hf O Hf O O O O O Hf Hf O Hf Hf O O O Hf O Hf Hf O O Hf O O O Hf O Hf Hf O Ge O O W O O W O W O Ge W O W O O O O O O O O O O O O O O W", "tags": "000011000110111111111010000111101010110101001101010011001110000000001100122111212212122122211111112122112221221221221211122211112212211221222111111111111111111111111111111111", "positions_angstrom": [[4.75, 7.036, 8.491], [2.42, 5.132, 5.745], [0.911, 1.338, 6.01], [9.968, 1.146, 5.241], [8.415, 0.795, 11.84], [7.351, 5.677, 9.134], [4.015, 5.354, 6.122], [6.361, 6.863, 8.701], [9.177, 10.267, 5.674], [2.422, 8.402, 9.057], [7.28, 4.993, 14.073], [8.077, 5.046, 7.843], [2.191, 3.675, 12.026], [4.503, 0.314, 11.021], [6.519, 4.612, 9.961], [0.415, 8.523, 11.296], [2.122, 2.303, 9.846], [10.13, 7.187, 11.769], [4.674, 0.712, 9.461], [0.61, 6.311, 9.323], [2.314, 2.386, 8.269], [4.184, 5.686, 7.731], [3.166, 8.156, 10.485], [8.884, 2.545, 7.955], [4.571, 6.675, 5.334], [6.017, 2.934, 6.097], [1.333, 4.062, 6.338], [7.071, 1.396, 11.196], [2.512, 5.401, 14.532], [7.044, 9.76, 14.04], [4.07, 9.295, 11.11], [9.097, 10.41, 7.314], [0.59, 3.633, 12.23], [2.568, 8.235, 5.353], [3.418, 1.256, 11.781], [8.727, 3.839, 6.982], [0.129, 9.962, 11.959], [7.11, 1.275, 9.567], [7.56, 3.459, 5.893], [10.029, 6.056, 10.574], [10.188, 4.301, 6.345], [6.8, 2.873, 11.765], [1.618, 2.688, 5.504], [0.97, 7.788, 8.706], [0.056, 8.718, 9.713], [9.94, 0.818, 11.365], [4.386, 8.223, 7.43], [0.137, 2.096, 12.036], [6.209, 0.022, 7.349], [9.966, 0.894, 9.75], [0.701, 8.116, 7.171], [10.209, 9.089, 5.153], [3.295, 1.618, 7.397], [3.073, 2.694, 11.106], [6.171, 10.5, 5.719], [0.667, 1.459, 7.609], [8.541, 6.249, 10.051], [4.431, 3.397, 10.659], [4.168, 6.987, 10.016], [5.818, 1.536, 5.258], [7.659, 10.104, 5.143], [1.819, 3.884, 7.86], [4.148, 8.184, 5.808], [5.887, 1.155, 8.459], [1.2, 8.951, 5.867], [4.926, 4.071, 5.705], [9.696, 1.158, 8.199], [5.078, 9.391, 5.218], [10.313, 4.59, 11.188], [5.782, 4.088, 11.303], [1.77, 10.483, 5.879], [5.759, 2.565, 7.668], [4.099, 7.264, 20.252], [4.271, 1.985, 23.686], [0.271, 8.988, 22.097], [6.691, 3.793, 20.428], [3.857, 8.15, 14.668], [2.632, 7.034, 18.759], [6.937, 7.235, 22.583], [4.166, 3.684, 20.29], [4.274, 5.484, 23.684], [3.128, 0.236, 24.107], [4.09, 0.43, 19.728], [5.57, 7.233, 24.055], [3.937, 5.498, 18.527], [0.273, 5.487, 22.097], [5.521, 8.987, 22.099], [9.358, 7.21, 20.301], [0.318, 3.735, 24.052], [8.047, 1.985, 22.294], [8.049, 5.485, 22.292], [-0.025, 5.459, 20.012], [6.654, 7.274, 20.469], [6.027, 6.672, 16.038], [8.872, 9.009, 18.66], [2.763, 3.816, 18.772], [10.441, 0.016, 15.752], [1.516, 0.177, 20.444], [8.377, 3.735, 24.105], [5.281, 5.511, 20.04], [5.518, 1.986, 22.098], [3.129, 7.236, 24.106], [9.436, 3.603, 20.007], [1.4, 7.374, 20.411], [0.268, 1.984, 22.094], [9.523, 1.984, 23.682], [3.127, 3.736, 24.11], [1.111, 9.802, 18.252], [5.569, 3.734, 24.055], [9.525, 8.984, 23.685], [3.635, 8.954, 18.364], [9.522, 5.484, 23.682], [0.321, 0.236, 24.054], [7.898, 3.889, 18.676], [1.686, 3.735, 22.581], [2.799, 8.986, 22.295], [8.008, 0.31, 18.817], [5.521, 5.484, 22.098], [1.424, 3.665, 20.482], [3.129, 0.762, 16.81], [9.161, 5.556, 18.429], [8.379, 0.237, 24.11], [4.273, 8.985, 23.684], [6.936, 0.235, 22.584], [0.252, 5.246, 16.14], [5.191, 8.942, 19.939], [4.803, 8.171, 16.491], [0.242, 2.714, 15.852], [2.796, 1.986, 22.296], [2.8, 5.484, 22.295], [5.365, 2.1, 19.897], [5.569, 0.237, 24.056], [1.686, 0.234, 22.58], [10.48, 8.96, 19.966], [0.838, 7.689, 15.103], [8.048, 8.986, 22.301], [1.688, 7.235, 22.581], [6.642, 5.504, 18.552], [8.379, 7.232, 24.109], [0.32, 7.236, 24.053], [6.935, 3.735, 22.581], [6.584, 0.13, 20.325], [7.908, 7.212, 18.786], [0.196, 1.952, 20.001], [8.22, 1.673, 14.858], [2.568, 7.046, 14.976], [9.488, 1.727, 18.073], [6.902, 2.066, 18.594], [3.895, 2.459, 15.99], [8.626, 7.282, 16.496], [7.708, 4.018, 16.617], [2.601, 0.224, 18.485], [2.49, 3.751, 16.706], [6.735, 0.419, 15.225], [5.003, 3.988, 15.625], [1.415, 4.06, 15.133], [10.351, 6.93, 16.445], [7.904, 0.215, 16.756], [9.568, 1.418, 16.127], [5.552, 9.946, 16.257], [1.772, 1.936, 18.65], [1.96, 8.016, 11.562], [5.253, 1.573, 15.01], [2.964, 7.123, 16.748], [2.717, 2.633, 14.673], [9.438, 0.342, 20.263], [5.906, 0.441, 11.785], [0.543, 7.542, 17.979], [4.374, 2.632, 17.936], [6.206, 8.439, 18.288], [1.445, 5.352, 18.685], [5.396, 5.057, 12.486], [0.313, 4.096, 13.754], [6.542, 4.966, 15.583]]}, "run_times": ["melt and quench of 2 cells with the learned potential PET-MAD, 64 runs (174 atoms): 2,269 to 6,109 s each on 4 vCPUs (AMD EPYC, Intel Xeon).", "r²SCAN relaxation, 127 runs (174 atoms): 127 to 1,361 s each on 16 vCPUs (AMD EPYC, Intel Xeon).", "HSE06 single point, 4 runs (174 atoms): 421 to 807 s each on 16 vCPUs (AMD EPYC, Intel Xeon)."]}